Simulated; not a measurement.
{"formula": "Rb2(H3PO4)(SeO4)", "space_group": "Pc", "property": "electronic permittivity and Born charges", "method": {"name": "HSE06 perturbation theory, with the ions held, on the structure from r²SCAN", "program": "dft", "known_error": "In our tests of HSE06 on 19 crystals without moments, the electronic permittivity was typically 2% from the measured one, and at worst 35% too low, but no tested crystal was molecular or hydrogen-bonded."}, "notes": ["The indices and the reflectance, at normal incidence, hold well below the gap and above the vibrations, and the polarisability is by Clausius and Mossotti's relation. A single permittivity is a mean over directions, and the single index and the reflectance follow from the mean electronic permittivity. The principal indices are listed lowest first, and the birefringence is their spread.", "Tensors have x along a and y in the plane of a and b, and a Born tensor is that of the atom at its site's listed position, with a row for each direction of the field. An element's sites are numbered in the structure's order.", "The structure's stability wasn't tested in HSE06.", "The remaining notes are on the crystal's structure and ground state.", "The gap in r²SCAN is typically 20 to 30% too narrow, by our tests."], "caution": "The crystal's structure or ground state is in some doubt; see the notes after the results.", "structure": {"cell": {"a": 7.478, "b": 7.7, "c": 9.683, "beta": 128.17}, "sites": [["Rb", "2a", 0, 0.0689, 0], ["Rb", "2a", 0.2165, 0.4373, 0.436], ["H", "2a", 0.5089, 0.3417, 0.8344], ["H", "2a", 0.6421, 0.2626, 0.2519], ["H", "2a", 0.7306, 0.2267, 0.6061], ["P", "2a", 0.762, 0.4449, 0.4727], ["Se", "2a", 0.469, 0.0626, 0.9695], ["O", "2a", 0.2641, 0.0791, 0.3829], ["O", "2a", 0.4327, 0.2181, 0.0687], ["O", "2a", 0.4662, 0.1527, 0.8125], ["O", "2a", 0.5202, 0.4756, 0.8333], ["O", "2a", 0.7202, 0.0285, 0.6138], ["O", "2a", 0.7846, 0.2935, 0.3761], ["O", "2a", 0.7589, 0.3571, 0.618], ["O", "2a", 0.9509, 0.4282, 0.0537]], "relaxed_in": "r²SCAN", "starting_structure": "a calculated one from the Materials Project"}, "values": {"electronic_permittivity": 2.26, "refractive_index": 1.5, "principal_refractive_indices": [1.484, 1.493, 1.53], "birefringence": 0.046, "reflectance_below_the_gap": 0.04, "electronic_polarisability_Å3_per_formula_unit": 15.4, "electronic_permittivity_tensor": [[2.2, 0, 0.01], [0, 2.34, 0], [0.01, 0, 2.23]], "born_charges_e": [{"site": "Rb1", "mean": 1.24, "tensor": [[1.33, -0.02, 0.05], [-0.02, 1.13, 0.02], [0.03, 0.01, 1.27]]}, {"site": "Rb2", "mean": 1.26, "tensor": [[1.27, -0.02, 0.02], [-0.01, 1.27, 0.04], [0.02, -0.02, 1.25]]}, {"site": "H1", "mean": 0.92, "tensor": [[0.39, 0.67, 0.04], [0.28, 2.11, 0.1], [-0.02, -0.11, 0.27]]}, {"site": "H2", "mean": 0.87, "tensor": [[0.25, 0, -0.05], [0.23, 0.57, 0.84], [0.38, 0.44, 1.81]]}, {"site": "H3", "mean": 0.86, "tensor": [[0.38, 0.58, -0.01], [0.25, 1.92, 0.01], [-0.02, 0.01, 0.29]]}, {"site": "P", "mean": 3.21, "tensor": [[3.14, 0.09, -0.01], [-0.04, 3.49, -0.36], [-0.14, 0.29, 3.01]]}, {"site": "Se", "mean": 3.09, "tensor": [[3.15, 0.04, -0.07], [-0.08, 3.14, -0.31], [-0.17, 0.15, 2.98]]}, {"site": "O1", "mean": -1.29, "tensor": [[-1.33, 0.35, -0.18], [0.36, -1.38, 0.19], [-0.18, 0.27, -1.17]]}, {"site": "O2", "mean": -1.46, "tensor": [[-1.17, 0.3, 0.22], [0.24, -1.54, -0.56], [0.11, -0.51, -1.66]]}, {"site": "O3", "mean": -1.43, "tensor": [[-1.2, -0.49, 0.29], [-0.37, -1.81, 0.29], [0.32, 0.28, -1.28]]}, {"site": "O4", "mean": -1.51, "tensor": [[-1.27, -0.59, -0.39], [-0.53, -2.07, -0.49], [-0.28, -0.13, -1.18]]}, {"site": "O5", "mean": -1.43, "tensor": [[-1.3, -0.45, -0.3], [-0.41, -1.74, -0.4], [-0.26, -0.24, -1.27]]}, {"site": "O6", "mean": -1.5, "tensor": [[-1.03, 0.3, 0.27], [0.16, -1.6, -0.77], [0.08, -0.7, -1.86]]}, {"site": "O7", "mean": -1.46, "tensor": [[-1.19, -0.61, 0.32], [-0.49, -1.99, 0.38], [0.33, 0.25, -1.2]]}, {"site": "O8", "mean": -1.39, "tensor": [[-1.41, 0.34, -0.2], [0.31, -1.5, 0.16], [-0.2, 0.26, -1.25]]}]}, "ground_state": {"method": "r²SCAN", "program": "dft", "energy_above_hull_meV_per_atom": 0, "magnetic_order": "none"}, "notes_on_the_results": {"notes": ["The remaining notes are on the crystal's structure and ground state.", "Learned potentials relaxed some other structures of this formula and put them higher, and DFT didn't calculate them, so one may still be lower."]}, "run_times": {"this_property": ["HSE06 single point (30 atoms, 6 k-points): 17 s on 16 vCPUs (Intel Xeon).", "HSE06 DFPT permittivity and Born charges with their ground state (30 atoms, 6 k-points, further k-points of its own for the field's response): 1.8 min on 16 vCPUs (Intel Xeon).", "Together these used 34 vCPU-minutes."]}}